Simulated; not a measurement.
{"formula": "Nb3B2", "space_group": "P4/mbm", "property": "electric field gradients and quadrupole couplings", "method": {"name": "r²SCAN", "program": "dft", "known_error": "In our tests on 74 crystals, 83 quadrupole couplings of various elements lay typically 10% from the measured ones, and within 25% four times in five, though small ones can be far off."}, "notes": ["The gradients are for atoms at rest. Vzz is the tensor's principal value of largest size. A coupling is the size of eQVzz/h, for the isotope's tabulated quadrupole moment Q (Stone, IAEA, INDC(NDS)-0833, 2021). A site's number counts its element's sites in the structure's order."], "caution": "Some of these results are doubtful; see the notes after them.", "structure": {"cell": {"a": 6.206, "c": 3.296}, "sites": [["Nb", "2a", 0, 0, 0], ["Nb", "4h", 0.1784, 0.6784, 0.5], ["B", "4g", 0.3946, 0.8946, 0]], "relaxed_in": "r²SCAN", "starting_structure": "a calculated one from the Materials Project"}, "values": {"sites": {"Nb1": {"Vzz_1e21_V_per_m2": 3.77, "asymmetry": 0.0, "isotope": "93Nb", "quadrupole_coupling_size_MHz": 29.1, "highest_NQR_line_MHz": 4.86}, "Nb2": {"Vzz_1e21_V_per_m2": -0.92, "asymmetry": 0.09, "isotope": "93Nb", "quadrupole_coupling_size_MHz": 7.14, "highest_NQR_line_MHz": 1.19}, "B": {"Vzz_1e21_V_per_m2": -0.16, "asymmetry": 0.98, "isotope": "11B", "quadrupole_coupling_size_MHz": 0.154, "highest_NQR_line_MHz": 0.088}}}, "ground_state": {"method": "r²SCAN", "program": "dft", "energy_above_hull_meV_per_atom": 0, "magnetic_order": "none"}, "notes_on_the_results": {"notes": ["By Löwdin's projections, B's p orbital along the axis of Vzz holds 0.92 electrons, and the two across it 0.87 each on average. These counts move charge from anions to cations, so they compare only between sites with like neighbours, and to about 0.03 electron. So small an imbalance says little about the gradient.", "At Nb1 and Nb2, a coarser mesh of k-points may change the gradient by up to a quarter, or by 0.04 × 10²¹ V/m² where it is small.", "Where the asymmetry is near 1, Vzz's sign and axis say little."]}, "run_times": {"this_property": ["r²SCAN single point with electric field gradients (10 atoms, 3,146 k-points): 6 s on 16 vCPUs (AMD EPYC).", "r²SCAN single point with electric field gradients (10 atoms, 1,440 k-points): 20 s on 4 vCPUs (Intel Xeon).", "r²SCAN single point (10 atoms, 640 k-points): 10 s on 4 vCPUs (AMD EPYC).", "Together these used 3.6 vCPU-minutes."]}}